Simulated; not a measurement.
{"subject": "MgZnO₂ with Ce on 12.5% of the Mg sites (2.6×10²¹ cm⁻³)", "series": ["Dopants on 12.5% of the Mg sites of MgZnO₂ (2.6×10²¹ cm⁻³)", "Ce on Mg in MgZnO₂"], "host": {"name": "MgZnO₂", "space_group": "Pmc2_1", "conventional_vectors_ang": {"a": [-3.265, 0.0, 0.0], "b": [0.0, 5.614, 0.0], "c": [0.0, 0.0, -5.153]}, "about": "Its lattice was relaxed beforehand in our DFT code, with r²SCAN. It's an ordered model of an alloy whose real crystals are usually disordered.", "conduction_edge_at": "Γ", "valence_edge_at": "Γ"}, "cell": {"about": "One neutral dopant in a periodic cell with the undoped lattice, so the dopants form an ordered array, all of them substitutional, with no pairs, clusters or compensating defects. It doesn't show whether so much can be dissolved, or how much of it would be active in a real sample. In particular, one neutral dopant can't form a negative DX centre by taking another's electron.", "formula": "Mg7Zn8O16Ce", "nearest_dopants_apart_ang": 7.6, "vectors_ang": [[0.0, -5.614, 5.153], [0.0, 5.614, 5.153], [-6.529, 0.0, -5.153]]}, "structure": {"method": "r²SCAN in VASP 6.6.1 (our patched build), on a k-mesh of 4×4×4, shifted off Γ, with our own optimiser. PBEsol first relaxed 6 starts with no symmetry in a cell of 64 atoms: the dopant on its site, with its neighbours moved out or in, with a bond broken in either of two ways, and shaken. r²SCAN then relaxed the lowest few there, each with the symmetry that it nearly had, and the best once more with no symmetry and a bond stretched. That search was repeated in a cell of 32 atoms, where free electrons cost more, and its best form, if new, was tried too. The lowest, and up to five others that might be lower at this concentration, were then relaxed in this cell. A form with less symmetry is taken only if it's lower by about 0.03 eV. In r²SCAN, a dopant whose valence differs from the replaced atom's began with a moment, and unless one is given lost it, or was lower without it. A hybrid's own relaxation, which wasn't run, might trap a carrier that this leaves free.", "known_error": "The search can miss a lower form for a dopant with two or more spare electrons. ", "site": "Mg site, beside 4 O", "point_group": "m", "keeps_the_site's_symmetry": true, "dopant's_move_ang": 0.08, "bonds_ang": ["O 2.228", "O 2.230", "O 2.230", "O 2.269"], "moment_bohr_magnetons": 1.08, "the_replaced_atom's_bonds_ang": ["O 1.957", "O 1.957", "O 1.967", "O 1.973"], "atoms_near_the_dopant_ang": ["Ce 0.000 0.000 0.000", "O 0.000 -2.119 0.689", "O 1.873 1.020 0.652", "O -1.873 1.020 0.652", "O 0.000 -0.101 -2.267", "O 0.000 -0.091 3.008", "Zn 1.698 0.907 2.633", "Zn -1.698 0.907 2.632", "Zn 1.667 0.884 -2.735", "Zn -1.667 0.883 -2.735", "Mg -3.323 -0.031 -0.066", "Mg 3.323 -0.031 -0.066", "Zn 1.647 -2.889 -0.070", "Zn -1.647 -2.889 -0.070", "Zn 1.738 2.837 -0.069", "Zn -1.738 2.837 -0.069", "Mg 0.000 -2.040 2.647", "Mg 0.000 -1.995 -2.775", "O 0.000 3.667 0.415", "O 3.195 -1.852 0.570", "O -3.195 -1.852 0.570", "O 1.678 2.719 -2.033", "O -1.678 2.719 -2.033", "O 3.221 -0.089 -2.004", "O -3.221 -0.089 -2.004"]}, "lattice_strain": {"method": "r²SCAN in VASP 6.6.1 (our patched build): the doped cell's stress, less the undoped cell's and corrected for the plane waves' cutoff and the forces left on its atoms, over the host's stiffness. This is the strain that would free the cell, to first order, averaged over the dopant's orientations. It includes the free carriers' own effect. The bands below are at the undoped lattice, and the gap's further change is the undoped host's under this strain, in r²SCAN.", "known_error": "Against measured lattices, for 17 dopants in Si, Ge, diamond, GaAs, GaSb and two oxides, the median error in the strain over the dopants' density was 0.25 Å³, or 9%, with every sign right, which passed our check. In those oxides, Nb's in SrTiO₃ was 1% too large, and Sn's in In₂O₃ 37% too small. It has no layered host.", "mean_linear_strain_percent": 1.582, "by_axis_percent": {"along a": 2.135, "along b": 1.287, "along c": 1.324}, "linear_strain_over_the_dopants'_density_ang3": 5.98, "gap's_further_change_eV": -0.135}, "bands": {"method": "Each method is a self-consistent run in VASP 6.6.1 (our patched build) on the structure above, with a Gaussian smearing of 0.08 eV and no spin–orbit coupling. Our own script unfolds its orbitals by projecting them on the host's Bloch states. A doped cell's band edge is where most of the weight of the host's edge state has gone, so the dopant's own states may lie in the gap beyond it. Where the dopant splits degenerate states, an edge or valley is the mean of those that fold onto one k-point of the cell. Changes are from the same cell with no dopant, and an edge's own shift is against the mean potential at the cores of the host's atoms beyond the dopant's neighbours. A share on an atom is that of the weight within all the atoms' spheres. Carriers count as free where over half of their orbital (or 35%, if that gives a whole number of them) lies on the host's few states nearest the edge, or nearly all on its nearest dozen, and the edge itself holds some. Two filled orbitals that share one such state evenly count as one. The plane waves reach 430 eV, with the PAW files Ce_GW, Mg_GW, O_GW and Zn_GW. The undoped host's Fermi surface for that many carriers comes from fine k-meshes of its primitive cell, in the same method, at 0 K, and gives the rigid bands' values. The unfolded band's shift and slope at one pair of k-points then give the values with the dopant, and those with the same carriers in a uniform background in its place. Those points lie away from the array's Bragg planes, on HSE06's surface for the nearest of 0.5, 1, 2 or 3 carriers in the cell. An ordered array also slows an orbital just by mixing in the host's states that it folds nearby, as a random alloy wouldn't. So the slope is divided by that which the same mixture of up to 14 of the nearest would have in the rigid bands. The Fermi level and the edges keep the array's repulsion between those states, except among nearly level ones, whose mean is taken. The optical mass is ne²/ε₀ωp², with ωp unscreened, so a measured plasma edge lies lower by about √ε∞. It has no enhancement by phonons. None of these functionals has the carriers' dynamical screening, which narrows a real doped crystal's gap, and only the hybrid has part of their exchange. The absorption edge is the lowest vertical transition that the carriers don't block, whether or not it's allowed, with no excitons or band tails. The band that holds no carriers is taken to shift as its edge does. The array folds host states near the conduction edge onto each other, and the dopant's self-consistent potential mixes them. The scattering potential is the root-mean-square matrix element between those that first become nearly level, about 1.88 eV from the edge and 0.96 Å⁻¹ apart, times the cell's volume. Where a second band is nearly level at the same wavevector, the mean includes the element with it too, which may be zero by symmetry. In the Born approximation the rate of scattering between them goes as its square. It isn't a mobility, and says nothing of scattering between other states. It's left out where the dopant mixes them strongly with further levels. Levels are from the doped cell's valence edge, and their ranges are over the k-points that were run. The dopant's own are the states with over a quarter of their weight on it, within the energies that were looked at.", "known_error": "The masses missed our check against measured plasma energies: for 10 pairs of host and dopant, HSE06's median error was 32%, and the meta-GGAs' 19 to 34%. In HSE06, Mo in In₂O₃ got no mass, and counts as a miss. P in Ge was within 1%, Sn in In₂O₃ about 10% too light, C in GaAs 45% too heavy, and Nb in SrTiO₃ 65% too light. Two labs' masses for Al in ZnO themselves differ by a factor of 1.8. The rise of the absorption edge, or of the Fermi level over the valence edge, missed our check: for 10 donors in oxides and GaN, HSE06's was always above the measured one, by a median of 0.24 eV, or 82%, and the meta-GGAs' by 0.23 to 0.29 eV. It had the right order in 39 of the 41 pairs of one lab's samples that differ by over 0.05 eV. The gap's narrowing by carriers missed our check: for Si in β-Ga₂O₃ and Zn in GaAs, HSE06 gave only about 12% of that inferred from measurements, and the meta-GGAs about 5%. Which of a dopant's carriers are bound, and its own levels, weren't checked against measurements, and one dopant in a cell can't be a mixture of charge states. Mo on 6.25% of In₂O₃'s In sites has no free electrons here in HSE06, though measured Mo-doped films have 2 to 5×10²⁰ cm⁻³. In our tests on F in ZnO and Al in Si, a cutoff of 620 eV with finer grids moved the meta-GGAs' change of gap, Fermi level and mass by at most 1%. For Al in 54 atoms of Si, a finer k-mesh moved HSE06's by 3%, 1% and under 1%. The array's shape matters. For 147 dopants in two shapes of cell, scaled to one concentration, r²SCAN's change of gap differed by a median of 0.012 eV (28% of it), and for one in ten by over 0.04 eV, or more than its own size. Between two shapes of cell, for 120 donors and acceptors in r²SCAN, the dopant's effect on the Fermi level differed by a median of 0.006 eV (2% of its depth), and for one in ten by over 0.04 eV (9%). Its effect on the mass differed by under 4% of the mass for nine in ten. ", "HSE06, a screened hybrid": {"k_mesh": "3×3×3, through Γ", "spin": "It was started with a moment, and the array's moments are all parallel. An edge's level is the two spins' mean.", "outcome": "Each dopant gives 1 free electron to the host's conduction band, or 2.6×10²¹ cm⁻³.", "moment_bohr_magnetons": {"cell": 1.02, "in_the_dopant's_sphere": 0.93, "in_its_neighbours'": -0.03}, "undoped_gap_eV": 3.845, "gap_change_eV": -0.15, "conduction_edge": {"shift_eV": -0.278, "weight_kept_percent": 91, "on_the_dopant_percent": 4.4, "minority_spin_over_majority_eV": 0.025}, "valence_edge": {"shift_eV": -0.128, "weight_kept_percent": 87, "on_the_dopant_percent": 0.4, "minority_spin_over_majority_eV": 0.0}, "free_electrons": {"with_the_dopant": {"fermi_level_above_the_conduction_edge_eV": 1.568, "fermi_level_above_the_valence_edge_eV": 5.263, "absorption_edge's_rise_eV": 1.439, "optical_mass_in_electron_masses": 0.584, "unscreened_plasma_energy_eV": 2.5}, "undoped_in_a_uniform_background": {"gap_change_eV": -0.304, "fermi_level_above_the_conduction_edge_eV": 1.692, "absorption_edge's_rise_eV": 1.409, "optical_mass_in_electron_masses": 0.547, "unscreened_plasma_energy_eV": 2.58}, "undoped_with_rigid_bands": {"fermi_level_above_the_conduction_edge_eV": 1.589, "absorption_edge's_rise_eV": 1.609, "optical_mass_in_electron_masses": 0.575, "optical_mass_by_axis": {"along a": 0.566, "along b": 0.584, "along c": 0.574}, "unscreened_plasma_energy_eV": 2.52, "states_at_the_fermi_level_per_eV_cm3": 3.3e+21}}, "band_at_the_fermi_surface": {"slope_over_the_undoped_band's": 0.98, "with_only_the_seven_nearest_put_down_to_the_array": 0.98, "with_the_array's_own_slowing": 0.96, "weight_kept_percent": 88, "on_the_dopant_percent": 8.8, "mostly_in_its_shell": "f", "on_the_replaced_atom_when_undoped_percent": 1.1}, "scattering_potential_for_electrons_eV_ang3": 41.0, "impurity_bands_in_the_gap": [{"spin": "majority", "mean_eV": 2.63, "range_eV": [2.63, 2.64], "filled_percent": 100, "on_the_dopant_percent": 99, "on_its_neighbours_percent": 1, "can_hold_electrons": 1}], "dopant's_own_levels": [{"shell": "f", "lies": "in the gap", "spin": "majority", "mean_eV": 2.63, "range_eV": [2.63, 2.63], "filled_percent": 100, "on_the_dopant_percent": 99}], "energies_looked_at_eV": [-1.2, 7.2], "notes": ["The dopant's effect on the Fermi level's depth is uncertain, as another method's note shows."]}, "r²SCAN, a meta-GGA": {"k_mesh": "6×6×6, shifted off Γ", "spin": "It was started with a moment, and the array's moments are all parallel. An edge's level is the two spins' mean.", "outcome": "Each dopant gives 1 free electron to the host's conduction band, or 2.6×10²¹ cm⁻³.", "moment_bohr_magnetons": {"cell": 1.1, "in_the_dopant's_sphere": 0.92, "in_its_neighbours'": -0.03}, "undoped_gap_eV": 2.657, "gap_change_eV": 0.09, "conduction_edge": {"shift_eV": -0.016, "weight_kept_percent": 88, "on_the_dopant_percent": 5.3, "minority_spin_over_majority_eV": 0.036}, "valence_edge": {"shift_eV": -0.106, "weight_kept_percent": 87, "on_the_dopant_percent": 0.4, "minority_spin_over_majority_eV": 0.001}, "free_electrons": {"with_the_dopant": {"fermi_level_above_the_conduction_edge_eV": 1.395, "fermi_level_above_the_valence_edge_eV": 4.142, "absorption_edge's_rise_eV": 1.5, "optical_mass_in_electron_masses": 0.709, "unscreened_plasma_energy_eV": 2.27}, "undoped_in_a_uniform_background": {"gap_change_eV": -0.062, "fermi_level_above_the_conduction_edge_eV": 1.576, "absorption_edge's_rise_eV": 1.53, "optical_mass_in_electron_masses": 0.599, "unscreened_plasma_energy_eV": 2.47}, "undoped_with_rigid_bands": {"fermi_level_above_the_conduction_edge_eV": 1.563, "absorption_edge's_rise_eV": 1.579, "optical_mass_in_electron_masses": 0.601, "optical_mass_by_axis": {"along a": 0.591, "along b": 0.612, "along c": 0.599}, "unscreened_plasma_energy_eV": 2.47, "states_at_the_fermi_level_per_eV_cm3": 3.4e+21}, "rigid_bands'_change_with_spin_orbit_coupling": {"fermi_level's_depth_eV": -0.001, "optical_mass_percent": 0}}, "band_at_the_fermi_surface": {"slope_over_the_undoped_band's": 0.85, "with_only_the_seven_nearest_put_down_to_the_array": 0.84, "with_the_array's_own_slowing": 0.81, "weight_kept_percent": 75, "on_the_dopant_percent": 23.0, "mostly_in_its_shell": "f", "on_the_replaced_atom_when_undoped_percent": 1.0}, "dopant's_own_levels": [{"shell": "f", "lies": "in the conduction band", "spin": "majority", "mean_eV": 3.83, "range_eV": [3.66, 4.46], "filled_percent": 79, "on_the_dopant_percent": 87}, {"shell": "f", "lies": "in the conduction band", "spin": "majority", "mean_eV": 5.2, "range_eV": [4.61, 6.17], "filled_percent": 0, "on_the_dopant_percent": 87}, {"shell": "f", "lies": "in the conduction band", "spin": "minority", "mean_eV": 5.92, "range_eV": [5.0, 8.44], "filled_percent": 0, "on_the_dopant_percent": 76}], "energies_looked_at_eV": [-1.1, 6.2], "notes": ["The dopant's effect on the Fermi level's depth is uncertain. Against the uniform background it's -0.18 eV by the sampled k-points, but -0.13 eV by the two cells' own k-meshes, of a depth of 1.39 eV.", "The mass with the dopant is rough, and may change much with the cell, since the band keeps only 64% of its weight at the sampled k-points."]}, "TASK, a meta-GGA made for band gaps": {"k_mesh": "6×6×6, shifted off Γ", "spin": "It was started with a moment, and the array's moments are all parallel. An edge's level is the two spins' mean.", "outcome": "Each dopant gives 1 free electron to the host's conduction band, or 2.6×10²¹ cm⁻³.", "moment_bohr_magnetons": {"cell": 1.23, "in_the_dopant's_sphere": 1.02, "in_its_neighbours'": -0.06}, "undoped_gap_eV": 3.776, "gap_change_eV": -0.052, "conduction_edge": {"shift_eV": -0.154, "weight_kept_percent": 87, "on_the_dopant_percent": 6.5, "minority_spin_over_majority_eV": 0.117}, "valence_edge": {"shift_eV": -0.102, "weight_kept_percent": 86, "on_the_dopant_percent": 0.4, "minority_spin_over_majority_eV": -0.002}, "free_electrons": {"with_the_dopant": {"fermi_level_above_the_conduction_edge_eV": 1.295, "fermi_level_above_the_valence_edge_eV": 5.019, "absorption_edge's_rise_eV": 1.256, "optical_mass_in_electron_masses": 0.765, "unscreened_plasma_energy_eV": 2.18}, "undoped_in_a_uniform_background": {"gap_change_eV": -0.184, "fermi_level_above_the_conduction_edge_eV": 1.511, "absorption_edge's_rise_eV": 1.34, "optical_mass_in_electron_masses": 0.593, "unscreened_plasma_energy_eV": 2.48}, "undoped_with_rigid_bands": {"fermi_level_above_the_conduction_edge_eV": 1.484, "absorption_edge's_rise_eV": 1.498, "optical_mass_in_electron_masses": 0.599, "optical_mass_by_axis": {"along a": 0.585, "along b": 0.621, "along c": 0.593}, "unscreened_plasma_energy_eV": 2.47, "states_at_the_fermi_level_per_eV_cm3": 3.4e+21}}, "band_at_the_fermi_surface": {"slope_over_the_undoped_band's": 0.8, "with_only_the_seven_nearest_put_down_to_the_array": 0.79, "with_the_array's_own_slowing": 0.75, "weight_kept_percent": 69, "on_the_dopant_percent": 30.0, "mostly_in_its_shell": "f", "on_the_replaced_atom_when_undoped_percent": 0.8}, "dopant's_own_levels": [{"shell": "f", "lies": "in the conduction band", "spin": "majority", "mean_eV": 4.73, "range_eV": [4.56, 5.19], "filled_percent": 80, "on_the_dopant_percent": 86}, {"shell": "f", "lies": "in the conduction band", "spin": "majority", "mean_eV": 5.78, "range_eV": [5.39, 7.02], "filled_percent": 0, "on_the_dopant_percent": 91}, {"shell": "f", "lies": "in the conduction band", "spin": "minority", "mean_eV": 6.69, "range_eV": [5.88, 8.61], "filled_percent": 0, "on_the_dopant_percent": 82}], "energies_looked_at_eV": [-1.2, 7.2], "notes": ["The dopant's effect on the Fermi level's depth is uncertain. Against the uniform background it's -0.22 eV by the sampled k-points, but -0.18 eV by the two cells' own k-meshes, of a depth of 1.30 eV.", "The mass with the dopant is rough, and may change much with the cell, since the band keeps only 51% of its weight at the sampled k-points."]}, "LAK, a meta-GGA made for gaps and bonding": {"k_mesh": "6×6×6, shifted off Γ", "spin": "It was started with a moment, and the array's moments are all parallel. An edge's level is the two spins' mean.", "outcome": "Each dopant gives 1 free electron to the host's conduction band, or 2.6×10²¹ cm⁻³.", "moment_bohr_magnetons": {"cell": 1.12, "in_the_dopant's_sphere": 1.04, "in_its_neighbours'": -0.03}, "undoped_gap_eV": 2.852, "gap_change_eV": 0.128, "conduction_edge": {"shift_eV": 0.023, "weight_kept_percent": 88, "on_the_dopant_percent": 5.5, "minority_spin_over_majority_eV": 0.045}, "valence_edge": {"shift_eV": -0.105, "weight_kept_percent": 87, "on_the_dopant_percent": 0.4, "minority_spin_over_majority_eV": 0.002}, "free_electrons": {"with_the_dopant": {"fermi_level_above_the_conduction_edge_eV": 1.371, "fermi_level_above_the_valence_edge_eV": 4.351, "absorption_edge's_rise_eV": 1.51, "optical_mass_in_electron_masses": 0.723, "unscreened_plasma_energy_eV": 2.25}, "undoped_in_a_uniform_background": {"gap_change_eV": -0.029, "fermi_level_above_the_conduction_edge_eV": 1.561, "absorption_edge's_rise_eV": 1.545, "optical_mass_in_electron_masses": 0.595, "unscreened_plasma_energy_eV": 2.48}, "undoped_with_rigid_bands": {"fermi_level_above_the_conduction_edge_eV": 1.553, "absorption_edge's_rise_eV": 1.566, "optical_mass_in_electron_masses": 0.596, "optical_mass_by_axis": {"along a": 0.587, "along b": 0.606, "along c": 0.595}, "unscreened_plasma_energy_eV": 2.47, "states_at_the_fermi_level_per_eV_cm3": 3.4e+21}}, "band_at_the_fermi_surface": {"slope_over_the_undoped_band's": 0.83, "with_only_the_seven_nearest_put_down_to_the_array": 0.83, "with_the_array's_own_slowing": 0.79, "weight_kept_percent": 73, "on_the_dopant_percent": 25.0, "mostly_in_its_shell": "f", "on_the_replaced_atom_when_undoped_percent": 1.1}, "dopant's_own_levels": [{"shell": "f", "lies": "in the conduction band", "spin": "majority", "mean_eV": 3.64, "range_eV": [3.59, 3.66], "filled_percent": 100, "on_the_dopant_percent": 96}, {"shell": "f", "lies": "in the conduction band", "spin": "majority", "mean_eV": 4.45, "range_eV": [4.09, 4.61], "filled_percent": 23, "on_the_dopant_percent": 62}, {"shell": "f", "lies": "in the conduction band", "spin": "majority", "mean_eV": 5.55, "range_eV": [4.82, 7.71], "filled_percent": 0, "on_the_dopant_percent": 84}, {"shell": "f", "lies": "in the conduction band", "spin": "minority", "mean_eV": 6.3, "range_eV": [5.24, 8.93], "filled_percent": 0, "on_the_dopant_percent": 75}], "energies_looked_at_eV": [-1.1, 6.5], "notes": ["The dopant's effect on the Fermi level's depth is uncertain. Against the uniform background it's -0.19 eV by the sampled k-points, but -0.14 eV by the two cells' own k-meshes, of a depth of 1.37 eV.", "The mass with the dopant is rough, and may change much with the cell, since the band keeps only 60% of its weight at the sampled k-points."]}, "agreement": "The methods agree on the number of free carriers. At the undoped lattice the gap narrows in HSE06 and TASK, and widens in r²SCAN and LAK. Against the rigid bands', the optical mass changes by no more than 8% in HSE06, and rises in r²SCAN, TASK and LAK. That difference may be due to the correction for the array, rather than to the functionals."}, "run_times": ["PBEsol relaxation of a doped cell in VASP, 12 runs (32 to 64 atoms): 196 to 1,793 s each on 8 vCPUs (AMD EPYC, Intel Xeon).", "r²SCAN relaxation of a doped cell in VASP, 9 runs (32 to 64 atoms): 1,129 to 6,189 s each on 32 vCPUs (AMD EPYC, Intel Xeon).", "r²SCAN stress of the doped cell in VASP (32 atoms): 1,705 s on 32 vCPUs (AMD EPYC).", "r²SCAN stress of the undoped cell in VASP (32 atoms): 444 s on 32 vCPUs (AMD EPYC).", "r²SCAN bands of the doped cell in VASP (32 atoms): 1,016 s on 32 vCPUs (AMD EPYC).", "r²SCAN bands of the undoped cell in VASP (32 atoms): 404 s on 32 vCPUs (AMD EPYC).", "r²SCAN bands of the undoped cell with carriers in a uniform background in VASP (32 atoms): 374 s on 32 vCPUs (Intel Xeon).", "TASK bands of the doped cell in VASP (32 atoms): 1,018 s on 32 vCPUs (Intel Xeon).", "TASK bands of the undoped cell in VASP (32 atoms): 360 s on 32 vCPUs (AMD EPYC).", "TASK bands of the undoped cell with carriers in a uniform background in VASP (32 atoms): 343 s on 32 vCPUs (AMD EPYC).", "LAK bands of the doped cell in VASP (32 atoms): 1,267 s on 32 vCPUs (AMD EPYC).", "LAK bands of the undoped cell in VASP (32 atoms): 574 s on 32 vCPUs (Intel Xeon).", "LAK bands of the undoped cell with carriers in a uniform background in VASP (32 atoms): 384 s on 32 vCPUs (AMD EPYC).", "HSE06 bands of the doped cell in VASP (32 atoms): 8,327 s on 32 vCPUs (AMD EPYC).", "HSE06 bands of the undoped cell in VASP (32 atoms): 1,768 s on 32 vCPUs (Intel Xeon).", "HSE06 bands of the undoped cell with carriers in a uniform background in VASP (32 atoms): 2,366 s on 32 vCPUs (AMD EPYC)."]}